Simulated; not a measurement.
{"formula": "Rb2InTiCl6", "space_group": "P2_1/c", "property": "magnetic ground state among collinear orders", "method": {"name": "r²SCAN+U+rVV10 (U = 1.4 eV on Ti)", "program": "dft", "known_error": "On oxides and halides with a U in our tests, it told rightly whether a magnet has a net moment or is an antiferromagnet in 158 of 184, missed measured ordered moments by 0.3 μB on average, and gave an order to 10 of 11 that really have none. Its competing phases and elements may have used any of our builds. Put on one zero, their energies agreed within 0.13 meV per atom in nine of ten, but about one magnetic run in fifty ended in another state."}, "notes": ["The moments are spins alone, and a site's is that within a sphere whose radius is about 0.4 of its atom's shortest bond.", "In our tests on five chlorides and bromides, the gap in r²SCAN with a U was up to 1.5 eV too narrow.", "A U can give moments to a compound with one d electron that really has none, as it does the metal SrVO₃, and VO₂, whose ions really pair."], "caution": "Some of these results are doubtful; see the notes after them.", "values": {"magnetic_order": "ferromagnetic", "kind_of_order_is_decided_in_this_method": false, "net_moment_μB_per_formula_unit": 1.0, "magnetisation_T": 0.039, "site_moments_μB": {"Ti": 0.84}, "list_of_orders": [{"order": "spins opposed in all of the Ti–Ti pairs at 7.12 Å and half at 7.49 Å", "energy_meV_per_magnetic_atom": -0.1}, {"order": "spins opposed in none of the Ti–Ti pairs at 7.12 Å and half at 7.49 Å", "energy_meV_per_magnetic_atom": -0.1}, {"order": "parallel spins", "energy_meV_per_magnetic_atom": 0}, {"order": "spins opposed in none of the Ti–Ti pairs at 7.12 Å and all at 7.49 Å", "energy_meV_per_magnetic_atom": 0.0}]}, "structure": {"cell": {"a": 7.125, "b": 7.832, "c": 12.781, "beta": 123.92}, "sites": [["Rb", "4e", 0.2884, 0.0792, 0.7564], ["In", "2a", 0, 0, 0], ["Ti", "2d", 0.5, 0, 0.5], ["Cl", "4e", 0.1927, 0.0179, 0.278], ["Cl", "4e", 0.2505, 0.6604, 0.038], ["Cl", "4e", 0.3815, 0.2276, 0.0438]], "relaxed_in": "r²SCAN+U+rVV10 (U = 1.4 eV on Ti)", "starting_structure": "a calculated one from the Alexandria database"}, "ground_state": {"method": "r²SCAN+U+rVV10", "program": "dft", "energy_above_hull_meV_per_atom": 34}, "notes_on_the_results": {"notes": ["By their coarse meshes of k-points, the list's energies can be several meV off.", "The magnetic order is undecided, since the lowest states are too close to rank with confidence. One of them has opposed spins and no net moment, and the values are for another. The spins lie 7.1 Å or more apart and hardly couple, so they would be paramagnetic at all but the lowest temperatures.", "This is the lowest state found from seven collinear starts. The list's distances and energies, per Ti, are from rougher runs with fewer k-points, on the structure relaxed from parallel spins. The differences below zero are too small for those runs to tell, and the lowest had no final run. In the rougher runs, an opposed order at +0.1 meV per Ti has a gap in r²SCAN+U+rVV10 that is 0.07 eV wider than parallel spins'. The list leaves out the state without moments, which lies at +935.", "The electrons with a U may settle in several states, and this is the lowest that a search found in this cell."]}}